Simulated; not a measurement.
{"formula": "Na4Br3Cl", "space_group": "Pm-3m", "property": "orbital make-up of the electronic states", "method": {"name": "r²SCAN+rVV10, with Löwdin's projections of the states", "program": "our DFT code", "known_error": "In our tests on 61 crystals, our DFT code and VASP agreed within 0.05 eV on a centre and 1 point on a share nine times in ten, but another choice of orbitals often changes a share by 10 to 60% of itself, and typically moves a centre by 0.1 eV, or by 0.3 for an early metal's d and 0.7 for a metal's p."}, "notes": ["Our DFT code projects the states on free atoms' orbitals, made orthogonal by Löwdin's method, and our own script averages over energy, so counts and shares are approximate.", "A shell's centre is the mean energy of the middle 80% of its filled states, over all its element's atoms, and its marks are the means around their 10% and 90% points. Its count includes its share of the bonds, so a formally empty shell has one too.", "Energies are from the valence-band top, and states are counted down to −17 eV. A shell may have gaps between its marks, so its centre is a mean and needn't be a level. Weight in a distant band can pull a mark far out, and the centre too.", "The shares of the highest filled and the lowest empty state are means over any states that are degenerate with them. Those within 0.3 eV can differ, since a flatter band nearby can outweigh that state.", "These states are calculated without spin–orbit coupling, which would split Br 4p.", "The remaining notes are on the crystal's structure and ground state.", "The gap of a halide in r²SCAN+rVV10 is typically 25 to 35% too narrow, by our tests."], "caution": "Some of these results are doubtful; see the notes after them.", "values": {"filled_shells": {"Br 4p": {"electrons_per_atom": 5.7, "centre_eV": -0.85, "lower_mark_eV": -1.8, "upper_mark_eV": -0.2}, "Cl 3p": {"electrons_per_atom": 5.8, "centre_eV": -1.01, "lower_mark_eV": -1.8, "upper_mark_eV": -0.4}}, "shares_within_0.3_eV_of_the_valence_band_top_percent": {"Br 4p": 91, "Cl 3p": 9, "the rest": 1}, "shares_within_0.3_eV_of_the_conduction_band_bottom_percent": {"Br 4p": 2, "Cl 3p": 1, "the rest": 97}, "shares_of_the_highest_filled_state_percent": {"Br 4p": 85, "Cl 3p": 15}, "shares_of_the_lowest_empty_state_percent": {"the rest": 100}}, "structure": {"cell": {"a": 5.823}, "sites": [["Na", "1a", 0, 0, 0], ["Na", "3c", 0, 0.5, 0.5], ["Br", "3d", 0.5, 0, 0], ["Cl", "1b", 0.5, 0.5, 0.5]], "relaxed_in": "r²SCAN+rVV10", "starting_structure": "a calculated one from the Alexandria database"}, "ground_state": {"method": "r²SCAN+rVV10", "program": "our DFT code", "energy_above_hull_meV_per_atom": 9, "magnetic_order": "none"}, "notes_on_the_results": {"notes": ["The rest of the states lies in shells that aren't named, such as most elements' outer s, or in no orbital, as between the atoms. At the conduction-band bottom it is so large that the named shells are a poor description. Most metals' empty p shells aren't projected on, so their neighbours' counts and shares take in part of that weight."]}, "run_times": {"this_property": ["Our DFT code, r²SCAN+rVV10 single point with density of states (8 atoms, 5×5×5 k-mesh, 10×10×10 k-mesh for the density of states): 11 s on 16 vCPUs (Intel Xeon)."]}}